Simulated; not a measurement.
{"formula": "Ag4TeSe", "space_group": "C2/c", "property": "Bader charges", "method": {"name": "r²SCAN, with Bader's analysis of the density", "program": "our DFT code", "known_error": "In our tests on over 100 crystals, our DFT code's and VASP's mean charges of an element differed by 0.01 e in the median, and by about 0.3 e at most, in perchlorates, where our DFT code's match a calculation with all the electrons."}, "notes": ["Sites are numbered by element in the order of the structure's list, and are given only where an element's atoms differ by 0.05 e or more.", "A Bader charge is not an oxidation state: in a salt it's usually smaller, and in an alloy it also counts how the atoms share the space.", "Our own script averages the atoms' charges, and gives any maximum of the density on a bond between two like atoms of a non-metal or metalloid to those atoms.", "Electrons between the atoms, as in an electride, count as an atom's unless the density has a maximum there.", "The values leave out spin–orbit coupling.", "The remaining notes are on the crystal's structure and ground state.", "r²SCAN puts Cu's and Ag's filled d levels too high, so such a compound's gap is typically 0.6 to 1.1 eV too narrow, and can close."], "structure": {"cell": {"a": 16.04, "b": 4.993, "c": 7.491, "beta": 117.15}, "sites": [["Ag", "8f", 0.0731, 0.2039, 0.6721], ["Ag", "8f", 0.1896, 0.274, 0.2836], ["Te", "4e", 0, 0.2913, 0.25], ["Se", "4c", 0.25, 0.25, 0]], "relaxed_in": "r²SCAN", "starting_structure": "a calculated one from the Alexandria database"}, "values": {"mean_charges_e": {"Ag": 0.25, "Te": -0.37, "Se": -0.64}, "charges_of_unlike_sites_e": {"Ag1": 0.22, "Ag2": 0.28}, "mean_basin_volumes_Å3": {"Ag": 20.1, "Te": 28.9, "Se": 24.0}}, "ground_state": {"method": "r²SCAN", "program": "our DFT code", "energy_above_hull_meV_per_atom": 49, "magnetic_order": "none"}, "notes_on_the_results": {"notes": ["The remaining notes are on the crystal's structure and ground state.", "Another structure of this formula, one from Alexandria in space group Amm2, lies 19 meV per atom below the crystal."]}, "run_times": {"this_property": ["Our DFT code, r²SCAN single point with Bader charges (12 atoms, 320 k-points): 22 s on 16 vCPUs (AMD EPYC)."]}}